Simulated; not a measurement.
{"material": "KNb₀.₅Sb₀.₅O₃/Ba₀.₅Pb₀.₅TiO₃ on Ba₀.₅Pb₀.₅TiO₃(001)", "family": "junctions of perovskite oxides", "design": {"substrate": "Ba0.5Pb0.5TiO3", "face": "001", "first": "KNb0.5Sb0.5O3", "second": "Ba0.5Pb0.5TiO3"}, "junction": "KNb₀.₅Sb₀.₅O₃/Ba₀.₅Pb₀.₅TiO₃ on Ba₀.₅Pb₀.₅TiO₃(001)", "structure": "perovskite", "substrate": "Ba₀.₅Pb₀.₅TiO₃", "face": "(001)", "method": {"program": "dft", "version": "0.2.0 for most permittivities and relaxations of superlattices", "settings": "PAW at 520 eV. Each layer is relaxed in r²SCAN as a strained bulk crystal. Its band edges are those of a dielectric-dependent hybrid, which is PBE0 with its share of exact exchange set once to the inverse of the layer's electronic permittivity in r²SCAN. r²SCAN adds the shifts from a finer k-mesh and from spin–orbit coupling. The potentials at the atoms of an r²SCAN superlattice line up the two layers, whose middles are held while the interfaces relax, and the barriers are the mean of its two interfaces'."}, "check_against_measurements": {"summary": "The barrier for holes was compared with five measured junctions (Schafranek et al., 2011; Treske et al., 2015; Baniecki et al., 2017; Kim et al., 2019; Hoffmann et al., 2026), which are too few for a verdict. Two of the five are photoemission values that their authors think 0.3 and 0.4 eV too small, and two more junctions were left out since laboratories disagree. Its mean error was 0.58 eV in a value, more than the measured values' mean size of 0.34 eV, and 0.43 eV in a change between two junctions, which beats predicting no change (0.73 eV) only through one of the five. Two barriers calculated as 1.1 eV were measured as 0.16 and 0.30 eV, and one calculated as −0.54 eV as 0.15 eV. HSE06, which hadn't been chosen beforehand, did better on the same five, with 0.37 eV in a value and 0.16 eV in a change. The barrier for electrons did worse than predicting no change, with a mean error of 1.2 eV on six junctions, whose values were derived from valence offsets and gaps, or from tunnelling fits that their authors call underestimates (Kim et al., 2017 and 2019; Cho et al., 2021). Alloys and the gaps are unchecked.", "properties": {"barrier for holes": {"bar": "missed, with too few cases, an error in a change of 0.43 eV, against a bar of 0.35 and 0.73 for predicting no change, and an error in a value of 0.58 eV, against a bar of 0.17", "least_change_taken_as_resolved": "0.75 eV"}}, "failed": {"barrier for electrons": "an error in a change of 0.83 eV, against a bar of 0.13 and 0.27 for predicting no change"}}, "warnings": "An alloy is one small ordered cell, the interfaces are undoped, and the atoms don't vibrate. Whether a layer could be grown, or would relax its strain, separate or take another structure, is untested. Each bulk layer keeps a centre of inversion, so a ferroelectric is calculated unpolarised. The superlattice's free planes can polarise. In five junctions with a titanate, barring their moves in the plane changed the r²SCAN line-up by up to 0.05 eV. Relaxed in the DFT code's r²SCAN, eleven alloys' lattice constants lay from 0.1% below to 0.8% above the interpolated ones, so an alloy's strains can be out by that much. Two B cations in equal amounts are in rock-salt order, whose gap may be far from a random alloy's. The layers share an AO plane at one interface and a BO₂ plane at the other, and the barriers are the mean of the two. Those planes leave no charge even where the cations' valences differ, so any electron gas is left out.", "definitions": "The barrier for electrons is the second layer's conduction edge less the first's, and that for holes is the first's valence edge less the second's. Of the four methods, the last is the result, and the only one that the check against measurements speaks of. The substrate only sets the lattice in the plane. Strain is positive under tension, against a lattice that in an alloy is interpolated linearly between calculated ones.", "barriers_from_the_first_layer_into_the_second_eV": {"r²SCAN": {"electrons": -0.641, "holes": -0.607}, "HSE06": {"electrons": -0.501, "holes": -0.972}, "dielectric-dependent hybrid": {"electrons": -0.753, "holes": -1.282}, "that hybrid with spin–orbit coupling": {"electrons": -0.78, "holes": -1.287}}, "calculated_alignment": "straddling (type I)", "layers": [{"material": "KNb₀.₅Sb₀.₅O₃", "is_an_ordered_model_of_an_alloy": true, "strains_along_the_cell_vectors_in_the_plane_percent": [-0.41, -0.41], "principal_strains_in_the_plane_percent": [-0.41, -0.41], "strain_along_the_growth_percent": 0.08, "mean_bonds_A": {"Nb–O": 1.986, "Sb–O": 1.985}, "mean_B_O_B_angles_degrees": {"in the plane": 180.0, "across the plane": 180.0}, "electronic_permittivity_r2scan": 4.46, "share_of_exact_exchange": 0.224, "orbitals_of_the_edges_r2scan": {"valence": {"O 2p": 1.0}, "conduction": {"O 2s": 0.212, "O 2p": 0.124, "Nb 4d": 0.322, "Sb 5s": 0.334}}, "gap_eV": {"r²SCAN": 3.095, "HSE06": 4.121, "dielectric-dependent hybrid": 4.622, "that hybrid with spin–orbit coupling": 4.62}, "structure_before_relaxing_A": {"symbols": ["O", "O", "O", "O", "O", "O", "O", "O", "O", "O", "O", "O", "Nb", "Sb", "Sb", "Nb", "K", "K", "K", "K"], "cell": [[5.606, 0.0, 0.0], [0.0, 5.606, 0.0], [0.0, 0.0, 7.979579]], "positions": [[1.26135, 1.54165, -0.199505], [4.06435, 1.26135, 0.199505], [1.54165, 4.34465, -0.199505], [4.34465, 4.06435, 0.199505], [0.280279, 0.0, 1.994895], [2.522721, 2.803, 1.994895], [1.26135, 1.54165, 4.189294], [4.06435, 1.26135, 3.790285], [1.54165, 4.34465, 4.189294], [4.34465, 4.06435, 3.790285], [-0.280279, 0.0, 5.984684], [3.083279, 2.803, 5.984684], [0.0, 0.0, 0.0], [2.803, 2.803, 0.0], [0.0, 0.0, 3.989789], [2.803, 2.803, 3.989789], [2.803, 0.0, 1.994895], [0.0, 2.803, 1.994895], [2.803, 0.0, 5.984684], [0.0, 2.803, 5.984684]]}, "structure_after_relaxing_A": {"symbols": ["O", "O", "O", "O", "O", "O", "O", "O", "O", "O", "O", "O", "Nb", "Sb", "Sb", "Nb", "K", "K", "K", "K"], "cell": [[5.606, 0.0, 0.0], [0.0, 5.606, 0.0], [0.000113, 0.0, 7.966188]], "positions": [[1.401943, 1.401841, 7.966144], [4.204167, 1.40182, 3.1e-05], [1.401946, 4.20418, 7.966157], [4.204169, 4.204159, 4.4e-05], [7.1e-05, 7e-06, 1.991705], [2.802985, 2.803007, 1.991389], [1.401223, 1.40118, 3.983125], [4.204887, 1.401159, 3.98305], [1.401226, 4.204841, 3.983138], [4.20489, 4.20482, 3.983063], [5.606041, -7e-06, 5.974483], [2.803128, 2.802993, 5.974799], [-0.0, 0.0, -0.0], [2.803, 2.803, 0.0], [5.6e-05, 0.0, 3.983094], [2.803056, 2.803, 3.983094], [2.803032, -3e-06, 1.991549], [2.5e-05, 2.802997, 1.991545], [2.803081, 3e-06, 5.974639], [8.8e-05, 2.803003, 5.974643]]}}, {"material": "Ba₀.₅Pb₀.₅TiO₃", "is_an_ordered_model_of_an_alloy": true, "strains_along_the_cell_vectors_in_the_plane_percent": [0.0, 0.0], "principal_strains_in_the_plane_percent": [0.0, 0.0], "strain_along_the_growth_percent": 0.01, "mean_bonds_A": {"Ti–O": 1.982}, "mean_B_O_B_angles_degrees": {"in the plane": 179.4, "across the plane": 179.9}, "electronic_permittivity_r2scan": 6.74, "share_of_exact_exchange": 0.148, "orbitals_of_the_edges_r2scan": {"valence": {"O 2p": 0.748, "Pb 6s": 0.251}, "conduction": {"Ti 3d": 0.998}}, "gap_eV": {"r²SCAN": 1.847, "HSE06": 2.648, "dielectric-dependent hybrid": 2.587, "that hybrid with spin–orbit coupling": 2.553}, "structure_before_relaxing_A": {"symbols": ["O", "O", "O", "O", "O", "O", "O", "O", "O", "O", "O", "O", "Ti", "Ti", "Ti", "Ti", "Ba", "Pb", "Ba", "Pb"], "cell": [[5.606, 0.0, 0.0], [0.0, 5.606, 0.0], [0.0, 0.0, 7.929]], "positions": [[1.26135, 1.54165, -0.198202], [4.06435, 1.26135, 0.198202], [1.54165, 4.34465, -0.198202], [4.34465, 4.06435, 0.198202], [0.280332, 0.0, 1.98225], [2.522668, 2.803, 1.98225], [1.26135, 1.54165, 4.162702], [4.06435, 1.26135, 3.766298], [1.54165, 4.34465, 4.162702], [4.34465, 4.06435, 3.766298], [-0.280332, 0.0, 5.94675], [3.083332, 2.803, 5.94675], [0.0, 0.0, 0.0], [2.803, 2.803, 0.0], [0.0, 0.0, 3.9645], [2.803, 2.803, 3.9645], [2.803, 0.0, 1.98225], [0.0, 2.803, 1.98225], [2.803, 0.0, 5.94675], [0.0, 2.803, 5.94675]]}, "structure_after_relaxing_A": {"symbols": ["O", "O", "O", "O", "O", "O", "O", "O", "O", "O", "O", "O", "Ti", "Ti", "Ti", "Ti", "Ba", "Pb", "Ba", "Pb"], "cell": [[5.606, 0.0, 0.0], [0.0, 5.606, 0.0], [0.0, 0.0, 7.929415]], "positions": [[1.393772, 1.409474, 7.927775], [4.212473, 1.409285, 0.001633], [1.393527, 4.196715, 7.927782], [4.212228, 4.196526, 0.00164], [0.00207, -0.000208, 1.982354], [2.800122, 2.803339, 1.982354], [1.393772, 1.409474, 3.966347], [4.212473, 1.409285, 3.963074], [1.393527, 4.196715, 3.96634], [4.212228, 4.196526, 3.963067], [5.60393, 0.000208, 5.947061], [2.805878, 2.802661, 5.947061], [-0.0, -0.0, 0.0], [2.803, 2.803, 0.0], [-0.0, -0.0, 3.964707], [2.803, 2.803, 3.964707], [2.803211, 1.5e-05, 1.982354], [0.0004, 2.803032, 1.982354], [2.802789, -1.5e-05, 5.947061], [-0.0004, 2.802968, 5.947061]]}}], "superlattice": {"thicknesses_A": {"Ba₀.₅Pb₀.₅TiO₃": 21.8, "KNb₀.₅Sb₀.₅O₃": 25.9}, "atoms_held": [1, 3, 6, 8, 11, 14, 17, 20, 23, 26, 29, 31, 34, 36, 39, 42, 45, 48, 51, 53, 56, 59, 63, 66, 70, 73, 76, 79, 82, 85, 89, 92, 95, 98, 102, 105, 108, 111, 115, 118], "structure_before_relaxing_A": {"symbols": ["O", "O", "O", "O", "O", "O", "O", "O", "O", "O", "O", "O", "O", "O", "O", "O", "O", "O", "O", "O", "O", "O", "O", "O", "O", "O", "O", "O", "O", "O", "O", "O", "O", "Ti", "Ti", "Ti", "Ti", "Ti", "Ti", "Ti", "Ti", "Ti", "Ti", "Ti", "Ba", "Ba", "Ba", "Pb", "Pb", "Pb", "Ba", "Ba", "Pb", "Pb", "Pb", "O", "O", "O", "O", "O", "O", "O", "O", "O", "O", "O", "O", "O", "O", "O", "O", "O", "O", "O", "O", "O", "O", "O", "O", "O", "O", "O", "O", "O", "O", "O", "O", "O", "O", "O", "O", "O", "O", "O", "Nb", "Nb", "Nb", "Sb", "Sb", "Sb", "Sb", "Sb", "Sb", "Sb", "Nb", "Nb", "Nb", "K", "K", "K", "K", "K", "K", "K", "K", "K", "K", "K", "K", "K"], "cell": [[5.606, 0.0, 0.0], [0.0, 5.606, 0.0], [0.000367, 0.0, 47.696002]], "positions": [[1.394139, 1.409474, 47.694362], [1.393772, 1.409474, 7.927775], [1.393772, 1.409474, 15.85719], [4.212473, 1.409285, 7.931048], [4.212473, 1.409285, 15.860463], [1.393894, 4.196715, 47.694369], [1.393527, 4.196715, 7.927782], [1.393527, 4.196715, 15.857197], [4.212228, 4.196526, 7.931055], [4.212228, 4.196526, 15.86047], [0.00207, 5.605792, 1.982354], [0.00207, 5.605792, 9.911769], [0.00207, 5.605792, 17.841184], [2.800122, 2.803339, 1.982354], [2.800122, 2.803339, 9.911769], [2.800122, 2.803339, 17.841184], [1.393772, 1.409474, 3.966347], [1.393772, 1.409474, 11.895762], [1.393772, 1.409474, 19.825177], [4.212473, 1.409285, 3.963074], [4.212473, 1.409285, 11.892489], [4.212473, 1.409285, 19.821904], [1.393527, 4.196715, 3.96634], [1.393527, 4.196715, 11.895755], [1.393527, 4.196715, 19.82517], [4.212228, 4.196526, 3.963067], [4.212228, 4.196526, 11.892482], [4.212228, 4.196526, 19.821897], [5.60393, 0.000208, 5.947061], [5.60393, 0.000208, 13.876476], [2.805878, 2.802661, 5.947061], [2.805878, 2.802661, 13.876476], [2.805878, 2.802661, 21.805891], [-0.0, -0.0, 0.0], [5.606, -0.0, 7.929415], [5.606, -0.0, 15.85883], [2.803, 2.803, 7.929415], [2.803, 2.803, 15.85883], [5.606, -0.0, 3.964707], [5.606, -0.0, 11.894122], [5.606, -0.0, 19.823537], [2.803, 2.803, 3.964707], [2.803, 2.803, 11.894122], [2.803, 2.803, 19.823537], [2.803211, 1.5e-05, 1.982354], [2.803211, 1.5e-05, 9.911769], [2.803211, 1.5e-05, 17.841184], [0.0004, 2.803032, 1.982354], [0.0004, 2.803032, 9.911769], [0.0004, 2.803032, 17.841184], [2.802789, 5.605985, 5.947061], [2.802789, 5.605985, 13.876476], [5.6056, 2.802968, 5.947061], [5.6056, 2.802968, 13.876476], [5.6056, 2.802968, 21.805891], [1.401858, 1.401841, 23.797394], [1.401971, 1.401841, 31.763582], [1.402084, 1.401841, 39.72977], [4.204195, 1.40182, 23.797469], [4.204308, 1.40182, 31.763657], [4.204421, 1.40182, 39.729845], [4.204167, 1.40182, 3.1e-05], [1.401861, 4.20418, 23.797407], [1.401974, 4.20418, 31.763595], [1.402087, 4.20418, 39.729783], [4.204197, 4.204159, 23.797482], [4.20431, 4.204159, 31.76367], [4.204423, 4.204159, 39.729858], [4.204169, 4.204159, 4.4e-05], [5.606099, 7e-06, 25.789143], [5.606212, 7e-06, 33.755331], [0.000325, 7e-06, 41.721519], [2.803013, 2.803007, 25.788827], [2.803126, 2.803007, 33.755015], [2.803239, 2.803007, 41.721203], [1.401251, 1.40118, 27.780563], [1.401364, 1.40118, 35.746751], [1.401477, 1.40118, 43.712939], [4.204915, 1.401159, 27.780488], [4.205028, 1.401159, 35.746676], [4.205141, 1.401159, 43.712864], [1.401254, 4.204841, 27.780576], [1.401367, 4.204841, 35.746764], [1.40148, 4.204841, 43.712952], [4.204918, 4.20482, 27.780501], [4.205031, 4.20482, 35.746689], [4.205144, 4.20482, 43.712877], [5.605956, 5.605993, 21.805733], [5.606069, 5.605993, 29.771921], [5.606182, 5.605993, 37.738109], [5.606295, 5.605993, 45.704297], [2.803156, 2.802993, 29.772237], [2.803269, 2.802993, 37.738425], [2.803382, 2.802993, 45.704613], [5.606028, -0.0, 23.797438], [5.606141, -0.0, 31.763626], [5.606254, -0.0, 39.729814], [2.803028, 2.803, 23.797438], [2.803141, 2.803, 31.763626], [2.803254, 2.803, 39.729814], [2.803, 2.803, 0.0], [5.606084, -0.0, 27.780532], [5.606197, -0.0, 35.74672], [5.60631, -0.0, 43.712908], [2.803084, 2.803, 27.780532], [2.803197, 2.803, 35.74672], [2.80331, 2.803, 43.712908], [2.80306, 5.605997, 25.788987], [2.803173, 5.605997, 33.755175], [2.803286, 5.605997, 41.721363], [5.606053, 2.802997, 25.788983], [5.606166, 2.802997, 33.755171], [5.606279, 2.802997, 41.721359], [2.802996, 3e-06, 21.805889], [2.803109, 3e-06, 29.772077], [2.803222, 3e-06, 37.738265], [2.803335, 3e-06, 45.704453], [5.606116, 2.803003, 29.772081], [5.606229, 2.803003, 37.738269], [5.606342, 2.803003, 45.704457]]}, "structure_after_relaxing_A": {"symbols": ["O", "O", "O", "O", "O", "O", "O", "O", "O", "O", "O", "O", "O", "O", "O", "O", "O", "O", "O", "O", "O", "O", "O", "O", "O", "O", "O", "O", "O", "O", "O", "O", "O", "Ti", "Ti", "Ti", "Ti", "Ti", "Ti", "Ti", "Ti", "Ti", "Ti", "Ti", "Ba", "Ba", "Ba", "Pb", "Pb", "Pb", "Ba", "Ba", "Pb", "Pb", "Pb", "O", "O", "O", "O", "O", "O", "O", "O", "O", "O", "O", "O", "O", "O", "O", "O", "O", "O", "O", "O", "O", "O", "O", "O", "O", "O", "O", "O", "O", "O", "O", "O", "O", "O", "O", "O", "O", "O", "O", "Nb", "Nb", "Nb", "Sb", "Sb", "Sb", "Sb", "Sb", "Sb", "Sb", "Nb", "Nb", "Nb", "K", "K", "K", "K", "K", "K", "K", "K", "K", "K", "K", "K", "K"], "cell": [[5.606, 0.0, 0.0], [0.0, 5.606, 0.0], [0.000367, 0.0, 47.696002]], "positions": [[1.38981, 1.40044, 47.721607], [1.393772, 1.409474, 7.927775], [1.395797, 1.409388, 15.860988], [4.212473, 1.409285, 7.931048], [4.21107, 1.409383, 15.862611], [1.389565, 4.205749, 47.721614], [1.393527, 4.196715, 7.927782], [1.395552, 4.196801, 15.860995], [4.212228, 4.196526, 7.931055], [4.210825, 4.196428, 15.862618], [9e-05, 5.605792, 2.008911], [0.00207, 5.605792, 9.911769], [0.000634, 5.605792, 17.83924], [2.801746, 2.803339, 1.96162], [2.800122, 2.803339, 9.911769], [2.803511, 2.803339, 17.852973], [1.398365, 1.415539, 3.971965], [1.393772, 1.409474, 11.895762], [1.37458, 1.425646, 19.816155], [4.207459, 1.415514, 3.970882], [4.212473, 1.409285, 11.892489], [4.232286, 1.425477, 19.816187], [1.39812, 4.19065, 3.971958], [1.393527, 4.196715, 11.895755], [1.374335, 4.180543, 19.816148], [4.207214, 4.190297, 3.970875], [4.212228, 4.196526, 11.892482], [4.232041, 4.180334, 19.81618], [5.604898, 0.000208, 5.96481], [5.60393, 0.000208, 13.876476], [2.804321, 2.802661, 5.93894], [2.805878, 2.802661, 13.876476], [2.802836, 2.802661, 21.807443], [-0.000376, 0.0, -0.107584], [5.606, 0.0, 7.929415], [5.606112, 0.0, 15.862311], [2.803, 2.803, 7.929415], [2.803463, 2.803, 15.859579], [5.606254, 0.0, 3.921241], [5.606, 0.0, 11.894122], [5.605893, 0.0, 19.821951], [2.803681, 2.803, 4.008631], [2.803, 2.803, 11.894122], [2.803129, 2.803, 19.82786], [2.802838, 1.5e-05, 1.991238], [2.803211, 1.5e-05, 9.911769], [2.80321, 1.5e-05, 17.867789], [0.000612, 2.803032, 2.016321], [0.0004, 2.803032, 9.911769], [-0.00025, 2.803032, 17.815351], [2.80296, 5.605985, 5.949454], [2.802789, 5.605985, 13.876476], [5.606366, 2.802968, 5.955712], [5.6056, 2.802968, 13.876476], [5.606998, 2.802968, 21.569545], [1.397612, 1.406523, 23.78351], [1.401971, 1.401841, 31.763582], [1.401987, 1.402044, 39.727574], [4.208261, 1.406348, 23.783948], [4.204308, 1.40182, 31.763657], [4.203988, 1.401981, 39.727671], [4.21568, 1.400273, 0.025994], [1.397615, 4.199498, 23.783523], [1.401974, 4.20418, 31.763595], [1.40199, 4.203977, 39.727587], [4.208263, 4.199631, 23.783961], [4.20431, 4.204159, 31.76367], [4.20399, 4.203998, 39.727684], [4.215682, 4.205706, 0.026007], [5.606293, 7e-06, 25.792738], [5.606212, 7e-06, 33.755331], [1.6e-05, 7e-06, 41.718298], [2.80258, 2.803007, 25.778896], [2.803126, 2.803007, 33.755015], [2.80277, 2.803007, 41.712895], [1.402355, 1.402286, 27.780725], [1.401364, 1.40118, 35.746751], [1.401348, 1.401218, 43.705064], [4.203278, 1.402154, 27.780051], [4.205028, 1.401159, 35.746676], [4.204197, 1.401166, 43.704821], [1.402358, 4.203735, 27.780738], [1.401367, 4.204841, 35.746764], [1.401351, 4.204803, 43.705077], [4.203281, 4.203825, 27.780064], [4.205031, 4.20482, 35.746689], [4.2042, 4.204813, 43.704834], [5.605754, 5.605993, 21.813633], [5.605642, 5.605993, 29.771098], [5.606182, 5.605993, 37.738109], [5.605526, 5.605993, 45.702634], [2.803317, 2.802993, 29.772335], [2.803269, 2.802993, 37.738425], [2.802947, 2.802993, 45.685409], [5.606047, 0.0, 23.782598], [5.606141, 0.0, 31.763626], [5.606042, 0.0, 39.728493], [2.803132, 2.803, 23.788475], [2.803141, 2.803, 31.763626], [2.803023, 2.803, 39.723313], [2.802596, 2.803, -0.039865], [5.605922, 0.0, 27.776529], [5.606197, 0.0, 35.74672], [5.605806, 0.0, 43.710753], [2.802982, 2.803, 27.77976], [2.803197, 2.803, 35.74672], [2.802794, 2.803, 43.694326], [2.803233, 5.605997, 25.785725], [2.803173, 5.605997, 33.755175], [2.802749, 5.605997, 41.715749], [5.605755, 2.802997, 25.785424], [5.606166, 2.802997, 33.755171], [5.60604, 2.802997, 41.716292], [2.80319, 3e-06, 21.755407], [2.803099, 3e-06, 29.770156], [2.803222, 3e-06, 37.738265], [2.802716, 3e-06, 45.705896], [5.605956, 2.803003, 29.769935], [5.606229, 2.803003, 37.738269], [5.606047, 2.803003, 45.716887]]}}, "run_times": ["r²SCAN relaxation of a strained layer in the DFT code, 4 runs (20 atoms): 27 to 49 s each on 16 vCPUs (AMD EPYC, Intel Xeon).", "r²SCAN bands and permittivity of a strained layer in the DFT code (20 atoms): 234 s on 16 vCPUs (AMD EPYC).", "r²SCAN, HSE06, dielectric-dependent hybrid and spin–orbit levels of a strained layer in the DFT code, 2 runs (20 atoms): 118 to 197 s each on 16 vCPUs (AMD EPYC).", "r²SCAN bands and permittivity of a strained layer in the DFT code (20 atoms): 68 s on 16 vCPUs (AMD EPYC).", "r²SCAN relaxation of the superlattice (120 atoms): 203 s on 16 vCPUs (AMD EPYC)."]}